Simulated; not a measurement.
{"material": "amorphous H₃₀Si₂₉N₂₇C₁₄ at 2.212 g/cm³", "family": "covalent amorphous films", "design": {"base": "Si", "second": "H", "second_percent": 30, "third": "N", "third_percent": 27, "fourth": "C", "fourth_percent": 14, "packing": 85}, "nominal_atomic_percent": {"C": 14.0, "H": 30.0, "N": 27.0, "Si": 29.0}, "method": "One cell of this glass, which learned potentials quenched from the melt and DFT then relaxed. One cell's values scatter about the glass's. Springs hindered gas molecules from forming while it was hot, and where there is Si they also hinder any O from bonding to C or H. The density is an input. So fast a quench leaves far more dangling bonds than a real film has, and the composition may really crystallise or unmix. VASP then calculated the cells in r²SCAN+rVV10 at one k-point, without spin. A cell counts as relaxed if no force is over 0.15 eV/Å. A learned potential proposes how the ions follow a strain or a field, and directions in which it slides are pinned. That can leave one cell's modulus a fifth too high. The moduli are Voigt's averages, an upper bound. Neighbours are counted within 0.4 Å of the sum of their covalent radii but not across four-membered rings, and their means are over the atoms other than hydrogen. The mean bond length averages each kind of bond's median, and leaves out bonds to hydrogen. The formation energy is from the elements' crystals and molecules, whose runs had their own cutoff and k-meshes, with no correction. The electrons' responses are plain r²SCAN's. The spectrum is of independent electrons on a finer mesh, with the empty bands raised by HSE06's shift. The index is at 633 nm, from ε∞ in a finite field, with that spectrum's dispersion. A defect's absorption can pull a cell's index below √ε∞.", "check_against_measurements": {"summary": "Against measurements on deposited films, at their measured densities, this method's mean error, and its root-mean-square error in a change, were: Young's modulus 15% high and 31% (9 cases, and 4 with no value); index 31% high and 76% (10 cases, and 7 with no value); dielectric constant κ 4% low and 23% (13 cases, and 1 with no value). Over amorphous materials of all sorts, they were 1% high and 2% for 50 bond lengths, and 1% high and 13% for 53 coordination numbers. The index did no better than predicting no change. No formation energy or thermal conductivity was compared.", "properties": {"Young's modulus": {"bar": "missed, with an error in a change of 31%, against a bar of 22% and 143% for predicting no change", "least_change_taken_as_resolved": "37%"}, "dielectric constant κ": {"bar": "missed, with an error in a change of 23%, against a bar of 15% and 40% for predicting no change", "least_change_taken_as_resolved": "27%"}, "mean bond length": {"bar": "missed, with an error in a change of 2.7% among films, against a bar of 2% and 22% for predicting no change", "least_change_taken_as_resolved": "4%"}, "mean coordination number": {"bar": "missed, with an error in a change of 13% (15% among films), against a bar of 10% and 69% for predicting no change", "least_change_taken_as_resolved": "17%"}}, "failed": {"refractive index": "an error in a change of 76%, against a bar of 3.5% and 18% for predicting no change"}}, "atoms_in_the_cell": {"C": 18, "H": 39, "N": 35, "Si": 37}, "density_g_per_cm3": 2.212, "youngs_modulus_gpa": 117.322, "mean_coordination": 3.567, "mean_bond_length_angstrom": 1.808, "formation_energy_ev_per_atom": -0.53, "pressure_gpa": -1.869, "bulk_modulus_gpa": 69.135, "shear_modulus_gpa": 48.195, "failures": [], "structure_from_the_learned_potential": {"cubic_cell_side_angstrom": 11.025, "positions_angstrom": {"C": [[5.662, 10.176, 2.501], [10.212, 5.234, 2.018], [6.988, 7.696, 6.62], [2.059, 10.509, 5.353], [9.99, 5.171, 9.838], [4.871, 10.321, 10.692], [9.73, 0.423, 4.323], [8.636, 6.146, 4.465], [2.205, 7.646, 6.572], [0.889, 2.622, 2.255], [3.077, 6.407, 10.262], [2.35, 9.319, 2.101], [3.053, 10.809, 8.321], [8.869, 8.549, 8.644], [11.019, 10.629, 9.065], [1.36, 2.374, 6.164], [2.48, 0.766, 10.909], [7.45, 1.14, 1.202]], "H": [[1.314, 1.394, 6.648], [9.305, 3.138, 5.713], [6.286, 5.745, 2.635], [0.887, 2.244, 5.184], [8.317, 0.546, 1.557], [1.345, 8.25, 6.84], [3.052, 5.696, 0.065], [6.393, 10.233, 3.301], [2.328, 5.806, 1.873], [10.792, 0.426, 4.563], [7.485, 8.493, 3.155], [6.992, 1.609, 3.9], [3.194, 5.843, 9.339], [4.167, 2.927, 9.463], [4.027, 6.936, 10.361], [6.875, 5.149, 1.213], [9.644, 11.013, 3.329], [4.869, 10.888, 2.756], [6.082, 3.195, 2.443], [1.662, 4.726, 8.287], [6.632, 0.175, 5.11], [10.628, 10.238, 0.598], [6.341, 7.55, 3.997], [1.956, 0.311, 4.651], [2.224, 9.617, 4.763], [1.688, 4.417, 10.734], [7.13, 2.267, 6.466], [1.106, 10.375, 5.862], [9.405, 1.462, 4.282], [6.523, 3.351, 9.963], [4.265, 3.123, 1.336], [6.882, 4.556, 7.813], [0.829, 1.683, 2.822], [3.008, 8.57, 2.554], [2.465, 7.989, 5.557], [2.246, 10.09, 2.865], [4.247, 3.57, 4.037], [3.213, 9.737, 8.516], [5.226, 9.177, 2.533]], "N": [[9.825, 2.641, 0.26], [0.496, 5.593, 4.97], [8.389, 1.015, 9.448], [4.647, 6.482, 7.538], [5.662, 5.352, 5.196], [3.288, 3.235, 4.183], [0.516, 7.56, 9.002], [4.159, 1.296, 6.233], [4.14, 3.675, 6.861], [8.934, 7.42, 0.293], [7.142, 5.349, 8.411], [7.469, 3.498, 10.33], [0.021, 7.699, 3.279], [10.624, 2.485, 8.539], [4.673, 2.113, 9.124], [7.114, 10.362, 5.42], [3.268, 3.265, 1.394], [6.326, 10.27, 8.129], [10.411, 9.634, 1.389], [8.934, 0.381, 7.117], [0.698, 7.206, 0.677], [2.04, 5.421, 2.765], [8.697, 3.31, 2.813], [1.35, 3.493, 10.49], [0.924, 4.981, 7.619], [6.693, 2.031, 7.352], [4.515, 9.327, 6.288], [8.464, 8.68, 2.955], [9.434, 8.831, 5.627], [9.78, 3.855, 6.249], [2.127, 9.226, 10.369], [9.774, 6.466, 7.036], [7.622, 9.502, 0.312], [7.122, 5.611, 2.077], [6.333, 7.746, 9.556]], "Si": [[9.474, 7.914, 4.103], [6.372, 10.584, 0.833], [3.971, 0.66, 9.711], [7.91, 8.265, 10.109], [3.069, 10.081, 0.516], [1.888, 5.853, 6.089], [3.906, 8.05, 7.405], [8.779, 7.909, 6.993], [1.653, 7.603, 10.317], [5.361, 9.201, 9.217], [10.74, 6.158, 8.391], [3.173, 2.67, 5.789], [0.138, 3.348, 7.133], [9.881, 5.465, 5.644], [8.854, 8.851, 1.318], [3.491, 10.767, 6.526], [0.625, 8.524, 1.863], [2.372, 3.701, 2.806], [8.545, 5.112, 2.877], [10.199, 3.343, 1.855], [5.005, 2.279, 7.411], [6.772, 6.604, 5.07], [7.446, 0.593, 8.044], [8.224, 4.767, 9.544], [8.843, 10.501, 5.629], [6.266, 6.816, 8.07], [6.224, 9.424, 6.548], [10.733, 3.38, 10.02], [4.367, 5.289, 6.254], [10.212, 6.292, 0.478], [9.867, 0.851, 8.517], [1.668, 10.723, 9.547], [1.997, 2.363, 0.657], [7.261, 2.323, 2.634], [0.483, 5.988, 3.259], [8.272, 1.998, 10.826], [10.51, 8.976, 8.941]]}}, "structure_relaxed_by_dft": {"cubic_cell_side_angstrom": 11.025, "positions_angstrom": {"C": [[5.643, 10.17, 2.501], [10.244, 5.214, 2.019], [6.99, 7.691, 6.596], [2.046, 10.527, 5.332], [9.99, 5.17, 9.852], [4.873, 10.315, 10.686], [9.707, 0.473, 4.311], [8.64, 6.158, 4.44], [2.2, 7.641, 6.548], [0.891, 2.611, 2.261], [3.095, 6.376, 10.288], [2.389, 9.27, 2.085], [3.055, 10.814, 8.306], [8.887, 8.503, 8.649], [11.011, 10.617, 9.052], [1.362, 2.364, 6.174], [2.474, 0.739, 10.907], [7.417, 1.135, 1.2]], "H": [[1.335, 1.399, 6.695], [8.898, 3.463, 6.514], [6.657, 6.431, 2.223], [0.882, 2.194, 5.2], [8.289, 0.537, 1.543], [1.353, 8.281, 6.79], [3.018, 5.635, 0.067], [6.367, 10.251, 3.31], [2.368, 5.811, 1.902], [10.783, 0.306, 4.41], [7.487, 8.63, 3.202], [6.999, 1.599, 3.921], [3.273, 5.85, 9.348], [4.2, 2.929, 9.476], [4.031, 6.921, 10.466], [6.737, 5.029, 1.296], [9.442, 0.156, 3.301], [4.842, 10.89, 2.731], [6.03, 3.163, 2.451], [1.669, 4.724, 8.29], [6.629, 0.176, 5.089], [10.655, 10.214, 0.578], [6.323, 7.487, 3.963], [2.002, 0.317, 4.602], [2.143, 9.598, 4.779], [1.72, 4.378, 10.66], [7.052, 2.153, 6.372], [1.087, 10.482, 5.855], [9.519, 1.543, 4.435], [6.505, 3.37, 10.025], [4.262, 3.226, 1.262], [6.789, 4.52, 7.893], [0.825, 1.671, 2.827], [3.037, 8.455, 2.446], [2.504, 7.942, 5.527], [2.364, 9.998, 2.899], [4.258, 3.556, 4.044], [3.298, 9.757, 8.538], [5.205, 9.168, 2.544]], "N": [[9.828, 2.612, 0.252], [0.489, 5.54, 4.967], [8.365, 1.019, 9.442], [4.641, 6.491, 7.544], [5.715, 5.292, 5.271], [3.297, 3.22, 4.193], [0.533, 7.547, 8.984], [4.164, 1.293, 6.231], [4.13, 3.671, 6.889], [8.947, 7.423, 0.302], [7.139, 5.331, 8.416], [7.459, 3.506, 10.373], [0.015, 7.675, 3.267], [10.57, 2.499, 8.515], [4.691, 2.104, 9.133], [7.114, 10.362, 5.401], [3.262, 3.236, 1.4], [6.304, 10.272, 8.106], [10.43, 9.636, 1.388], [8.919, 0.353, 7.122], [0.706, 7.204, 0.665], [2.071, 5.422, 2.793], [8.654, 3.327, 2.752], [1.339, 3.457, 10.47], [0.929, 4.979, 7.622], [6.698, 2.035, 7.321], [4.511, 9.319, 6.263], [8.47, 8.692, 2.954], [9.44, 8.844, 5.615], [9.788, 3.825, 6.184], [2.135, 9.206, 10.353], [9.778, 6.471, 7.01], [7.616, 9.486, 0.318], [7.136, 5.56, 2.053], [6.332, 7.755, 9.531]], "Si": [[9.483, 7.917, 4.103], [6.363, 10.573, 0.831], [3.968, 0.656, 9.714], [7.917, 8.253, 10.109], [3.077, 10.06, 0.504], [1.858, 5.831, 6.105], [3.894, 8.053, 7.388], [8.778, 7.913, 6.976], [1.667, 7.583, 10.304], [5.367, 9.207, 9.218], [10.715, 6.155, 8.389], [3.169, 2.67, 5.799], [0.122, 3.34, 7.112], [9.869, 5.454, 5.625], [8.867, 8.86, 1.318], [3.488, 10.76, 6.504], [0.639, 8.512, 1.859], [2.378, 3.69, 2.817], [8.561, 5.107, 2.858], [10.197, 3.329, 1.852], [5.004, 2.273, 7.412], [6.788, 6.568, 5.054], [7.431, 0.585, 8.039], [8.204, 4.795, 9.598], [8.847, 10.51, 5.611], [6.281, 6.803, 8.053], [6.221, 9.416, 6.519], [10.719, 3.375, 10.012], [4.389, 5.272, 6.281], [10.225, 6.278, 0.484], [9.85, 0.845, 8.512], [1.668, 10.697, 9.521], [1.988, 2.339, 0.656], [7.233, 2.318, 2.642], [0.493, 5.963, 3.252], [8.257, 1.996, 10.832], [10.525, 8.954, 8.931]]}}, "run_times": ["melt and quenches on learned NEPs in LAMMPS, and an anneal on PET-MAD-S 1.6, 6 runs (127 to 130 atoms): 3,832 to 4,075 s each on 4 vCPUs (Intel Xeon).", "r²SCAN+rVV10 relaxation in VASP, 6 runs (127 to 130 atoms): 359 to 1,983 s each on 16 vCPUs (AMD EPYC).", "r²SCAN response to a field in VASP, 4 runs (127 to 130 atoms): 887 to 1,617 s each on 16 vCPUs (AMD EPYC, Intel Xeon).", "r²SCAN+rVV10 force constants in VASP, 4 runs (127 to 130 atoms): 515 to 1,048 s each on 16 vCPUs (AMD EPYC, Intel Xeon).", "r²SCAN+rVV10 elastic constants in VASP, 6 runs (127 to 130 atoms): 770 to 1,396 s each on 16 vCPUs (AMD EPYC, Intel Xeon).", "HSE06 levels in VASP, 4 runs (127 to 130 atoms): 107 to 151 s each on 16 vCPUs (AMD EPYC, Intel Xeon).", "r²SCAN optical spectrum in VASP, 4 runs (127 to 130 atoms): 393 to 697 s each on 16 vCPUs (AMD EPYC, Intel Xeon).", "r²SCAN response to a field in VASP (again, by damped steps, as the Born charges had missed their sum rule) (130 atoms): 2,289 s on 16 vCPUs (AMD EPYC)."]}